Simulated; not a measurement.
{"formula": "RbTi4O8", "space_group": "Cm", "property": "band gap", "method": {"name": "HSE06, without phonons or spin–orbit coupling", "program": "dft", "known_error": "In our tests on seven magnetic oxides of Ti or V, HSE06's gap was 0.9 to 2.2 eV wider than the measured one."}, "notes": ["Whether the gap is direct is judged in the zone of the magnetic cell, which is twice as large as the crystal's primitive cell and folds its bands.", "HSE06 can hold up moments and open a false gap in a compound that is really a metal, as many with one d electron or a mixed valence are.", "The remaining notes are on the crystal's structure and ground state.", "r²SCAN+U can choose the wrong magnetic order, or give one to a crystal that really has none.", "A U can give moments to a compound with one d electron that really has none, as it does the metal SrVO₃, and VO₂, whose ions really pair.", "With a U, an order of the d orbitals can distort a crystal far more than it really does."], "caution": "The crystal's structure or ground state is in some doubt; see the notes after the results.", "structure": {"cell": {"a": 14.293, "b": 3.024, "c": 10.153, "beta": 134.36}, "sites": [["Rb", "2a", 0, 0, 0], ["Ti", "2a", 0.147, 0, 0.4854], ["Ti", "2a", 0.3349, 0, 0.1805], ["Ti", "2a", 0.6631, 0, 0.8211], ["Ti", "2a", 0.8467, 0, 0.5109], ["O", "2a", 0.0371, 0, 0.7014], ["O", "2a", 0.2903, 0, 0.942], ["O", "2a", 0.3341, 0, 0.3751], ["O", "2a", 0.3437, 0, 0.6359], ["O", "2a", 0.6587, 0, 0.3642], ["O", "2a", 0.665, 0, 0.6238], ["O", "2a", 0.6953, 0, 0.0343], ["O", "2a", 0.9663, 0, 0.2937]], "relaxed_in": "r²SCAN+U (U = 1.4 eV on Ti)", "starting_structure": "a calculated one from the Alexandria database"}, "values": {"band_gap_eV": 1.04, "gap_type": "indirect", "least_direct_gap_eV": 1.2, "sizes_of_the_largest_moments_within_atomic_spheres_μB": {"Ti": 0.62}}, "ground_state": {"method": "r²SCAN+U", "program": "dft", "energy_above_hull_meV_per_atom": 2, "band_gap_eV": 0.41, "magnetic_order": "antiferromagnetic", "kind_of_order_is_decided_in_this_method": false}, "notes_on_the_results": {"notes": ["The remaining notes are on the crystal's structure and ground state.", "The crystal's relaxation began in space group I4/m with 13 atoms in the primitive cell, and didn't keep that symmetry.", "Against the structure on which the magnetic orders were first compared, the lowest one's relaxation shifts atoms by up to 0.08 Å."]}, "run_times": {"this_property": ["HSE06 single point with band energies (26 atoms, 24 k-points, bands at 5 k-points, spin-polarised): 2.8 min on 16 vCPUs (Intel Xeon)."]}}